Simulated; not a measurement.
{"formula": "C12H8Br2O2S", "space_group": "C2/c", "property": "relaxed structure and formation energy", "method": {"name": "r²SCAN+rVV10", "program": "dft", "known_error": "On molecular and organic crystals with hydrogen in our tests, none with a Hubbard U, it put 14 formation energies 0.1 eV per atom below their measured enthalpies, and made volumes 5% too small, on average. Its competing phases and elements may have used any of our builds. Put on one zero, their energies agreed within 0.13 meV per atom in nine of ten, but about one magnetic run in fifty ended in another state."}, "notes": ["The hull is built from a list of measured and predicted phases of these elements, in the same method. Most of those were relaxed by a learned potential and then loosely by DFT, which in a few left the potential's cell as it was.", "The formation energy leaves out zero-point energy, which matters with so much hydrogen.", "The cohesive energy is relative to free atoms, and not to free molecules.", "An organic compound can lie far above the hull and still keep, since its bonds change only over high barriers.", "The groups are judged by their atoms' distances, and leave out bonds to metals.", "A label such as C1 counts that element's sites, in the structure's order.", "The formation energy is relative to graphite, H₂ molecules, O₂ molecules, orthorhombic S₈ and solid Br₂.", "Our list of phases has no other structure of this formula, so none was compared.", "In a crystal of molecules, the gap in r²SCAN+rVV10 was typically 35 to 45% narrower than by G₀W₀ in our tests."], "structure": {"cell": {"a": 23.54, "b": 4.886, "c": 11.973, "beta": 117.96}, "sites": [["C", "8f", 0.0544, 0.2185, 0.4529], ["C", "8f", 0.0612, 0.0988, 0.3545], ["C", "8f", 0.1013, 0.3956, 0.5349], ["C", "8f", 0.1142, 0.1542, 0.3359], ["C", "8f", 0.1536, 0.4523, 0.515], ["C", "8f", 0.1611, 0.3341, 0.4171], ["H", "8f", 0.0126, 0.1784, 0.4658], ["H", "8f", 0.0966, 0.4877, 0.6123], ["H", "8f", 0.119, 0.0558, 0.2597], ["H", "8f", 0.2027, 0.3797, 0.4045], ["O", "8f", 0.0257, 0.2699, 0.6792], ["S", "4e", 0, 0.8774, 0.25], ["Br", "8f", 0.2159, 0.2983, 0.1279]], "relaxed_in": "r²SCAN+rVV10", "before_relaxation": {"source": "a measured one from the Crystallography Open Database", "space_group": "C2/c", "cell": {"a": 23.767, "b": 5.059, "c": 12.423, "beta": 118.87}, "sites": [["C", "8f", 0.0535, 0.227, 0.4521], ["C", "8f", 0.0602, 0.1199, 0.3553], ["C", "8f", 0.0996, 0.3961, 0.5335], ["C", "8f", 0.113, 0.1871, 0.3404], ["C", "8f", 0.1512, 0.4641, 0.5168], ["C", "8f", 0.1584, 0.3601, 0.4211], ["H", "8f", 0.0181, 0.184, 0.4614], ["H", "8f", 0.0962, 0.4646, 0.5995], ["H", "8f", 0.1174, 0.1151, 0.276], ["H", "8f", 0.1936, 0.4066, 0.4115], ["O", "8f", 0.0271, 0.2342, 0.6851], ["S", "4e", 0, 0.9079, 0.25], ["Br", "8f", 0.2124, 0.2936, 0.13]]}}, "values": {"formation_energy_eV_per_atom": -0.089, "energy_above_hull_meV_per_atom": 268, "cohesive_energy_eV_per_atom": 5.01, "band_gap_eV": 3.59, "gap_is_direct": false, "least_direct_gap_eV": 3.62, "density_g_per_cm3": 2.05, "volume_Å3_per_atom": 12.16, "magnetic_order": "none", "covalent_groups_of_non_metals_per_formula_unit": {"C12H8Br2O2S": 1}, "dimensions_of_bonding": 0, "is_polar": false, "nearest_neighbours_Å": {"C–H": 1.08, "C–C": 1.38, "O–S": 1.44, "C–Br": 1.9}, "neighbours": {"C1, C3, C4 and C6": "1 H at 1.08 Å and 2 C at 1.38 to 1.39 Å (C–C–C 119 to 120°)", "C2": "2 C at 1.39 Å (121° apart) and 1 S at 1.77 Å", "C5": "2 C at 1.39 Å (122° apart) and 1 Br at 1.90 Å", "H1, H2, H3 and H4": "1 C at 1.08 Å", "O": "1 S at 1.44 Å", "S": "2 O at 1.44 Å (120° apart) and 2 C at 1.77 Å", "Br": "1 C at 1.90 Å"}, "lowest_mixture_of_other_formulas": [{"formula": "C", "share_of_atoms": 0.46}, {"formula": "(H3O)Br", "space_group": "R3m", "share_of_atoms": 0.4, "formation_energy_eV_per_atom": -0.827, "structure_is_from": "the Materials Project"}, {"formula": "CH4", "space_group": "I-43m", "share_of_atoms": 0.1, "formation_energy_eV_per_atom": -0.258, "structure_is_from": "the Materials Project"}, {"formula": "S", "share_of_atoms": 0.04}], "energy_above_that_mixture_meV_per_atom": 268}, "measured": ["Measured at an unlisted temperature: a = 23.767 Å, b = 5.059 Å, c = 12.423 Å and β = 118.87° (Gu et al., Acta Crystallographica E, 2007; COD 2213066). The relaxed volume is 7.0% smaller. In the measured cell, the relaxed fractional coordinates put every atom but H within 0.20 Å of its measured place, and every H within 0.38 Å. A measured place of H is often rough, above all where it was found with X-rays, which hardly see H and put it too near the atom that it is bonded to."], "notes_on_the_results": {"notes": ["DFT reaches this structure both by itself and after a learned potential has taken the relaxation's first steps. No distortion of lower symmetry was looked for, except any that an order of spins or orbitals brings, so the crystal may be unstable against one.", "Its volume ends 7% smaller than in the measured structure from which it began. The calculation leaves out thermal and zero-point expansion.", "The strongest bonds, judged by their lengths, form separate C₁₂H₈O₂SBr₂ groups, and the shortest contact between those is H–H at 2.13 Å. Between atoms other than H it is C–O at 3.07 Å.", "No moments survive from a start with parallel spins.", "The band gap is indirect, from a point near k = (1, 0.47, 0) to the zone-boundary point k = (1, 0, 0). The least direct gap lies at a point near k = (1, 0.42, 0). Here k is in the reciprocal axes of the conventional cell."]}, "run_times": {"relaxation_and_ground_state": ["The learned potential PET-MAD, first guess at the structure, which DFT may not use (50 atoms): 27 s on 4 vCPUs (AMD EPYC).", "r²SCAN+rVV10 single point, 2 runs (50 atoms, 20 k-points, spin-polarised): 10 to 13 s each on 16 vCPUs (AMD EPYC).", "r²SCAN+rVV10 relaxation, 4 runs (50 atoms): from 14 s (15 k-points, 8 steps) to 30 s (20 k-points, 11 steps) on 16 vCPUs (AMD EPYC), summing to 79 s.", "r²SCAN+rVV10 single point with band energies, 2 runs (50 atoms, 20 k-points): 18 s (bands at 52 k-points) and 19 s (bands at 57 k-points) on 16 vCPUs (AMD EPYC).", "Together these used 39 vCPU-minutes."]}}